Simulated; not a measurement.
{"formula": "YB3O6", "space_group": "Ibam", "property": "effective masses", "method": {"name": "r²SCAN without spin–orbit coupling or phonons, as the bare bands' conductivity masses, averaged over each edge's carriers at 300 K", "program": "The DFT code and BoltzTraP2 26.3.1", "known_error": "In our tests against HSE06 with spin–orbit coupling, r²SCAN's mean masses were 8% off for the electrons of 12 semiconductors and 13% off for the holes of nine, which were mostly too light."}, "notes": ["A carrier's mass is the harmonic mean over directions.", "The distance to the next band is the least at one k-point, among the states within 0.1 eV of the edge.", "Coordinates of k are in the reciprocal axes of the conventional cell.", "The remaining notes are on the crystal's structure and ground state.", "The gap in r²SCAN is typically 20 to 30% too narrow, by our tests."], "structure": {"cell": {"a": 6.062, "b": 8.327, "c": 7.759}, "sites": [["Y", "4a", 0, 0, 0.25], ["B", "4b", 0.5, 0, 0.25], ["B", "8j", 0.1199, 0.3142, 0], ["O", "8j", 0.0664, 0.1588, 0], ["O", "16k", 0.1529, 0.3997, 0.1519]], "relaxed_in": "r²SCAN", "starting_structure": "a calculated one from the Materials Project"}, "values": {"electron_mass_mₑ": 1.1, "electron_masses_by_direction_mₑ": {"along c": 0.81, "along a": 1.4, "along b": 1.4}, "electron_density_of_states_mass_mₑ": 1.1, "effective_density_of_conduction_states_at_300_K_per_cm3": 2.8e+19, "conduction_bottom_at": "Γ", "distance_to_the_next_conduction_band_eV": 0.51, "hole_mass_mₑ": 2.5, "hole_masses_by_direction_mₑ": {"along c": 1.1, "along a": 5.8, "along b": 6.7}, "hole_density_of_states_mass_mₑ": 4.2, "effective_density_of_valence_states_at_300_K_per_cm3": 2.2e+20, "valence_top_at": "near k = (0, 0.83, 0)", "distance_to_the_next_valence_band_eV": 0.24}, "ground_state": {"method": "r²SCAN", "program": "dft", "energy_above_hull_meV_per_atom": 0, "magnetic_order": "none"}, "notes_on_the_results": {"notes": ["The remaining notes are on the crystal's structure and ground state.", "The crystal's relaxation began in space group C2/c with 20 atoms in the primitive cell, and ended within 0.03 Å of the higher symmetry of space group Ibam."]}, "run_times": {"this_property": ["r²SCAN single point with band energies, 5 runs (20 atoms, 45 k-points): from 9 s (bands at 84 k-points) to 19 s (bands at 293 k-points) on 16 vCPUs (AMD EPYC), summing to 70 s.", "r²SCAN single point with band energies (20 atoms, 45 k-points, bands at 1 k-point): 9 s on 4 vCPUs (AMD EPYC).", "BoltzTraP2, band interpolation and Boltzmann transport (20 atoms, 4 bands, 524 irreducible k-points): 6 s on 4 vCPUs (AMD EPYC).", "Together these used 20 vCPU-minutes."]}}